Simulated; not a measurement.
{"formula": "InGa7Sn2", "space_group": "Cmmm", "property": "optical response and colour of a metal", "method": {"name": "r²SCAN", "program": "dft", "known_error": "In our tests on 21 metals, its reflectance near 633 nm missed the measured one by 4 percentage points in the median, but by 19 to 28 in copper, TiN and AuAl₂, and in an earlier test by 38 in VN."}, "notes": ["The spectrum is that of independent particles, without local fields or spin–orbit coupling. The free electrons' damping isn't calculated, but taken as 0.1 eV. The transitions between bands are smeared by 0.1 eV, and their lifetimes, which would smooth peaks and dips, are left out.", "A reflectance is a flat surface's at normal incidence, and the colour is that of its mirror reflection in daylight. They and ε are means over polarisations. The film is free-standing and has that mean ε, and the sunlight is AM1.5G. The sphere is far smaller than the wavelength, and a value for a range is a mean over photon energy.", "The lowest plasmon is taken as the first energy at which ε₁ rises through zero with an ε₂ under 2, or under 5 if that zero is sharp. The strongest peak of energy loss can lie far higher. Over 8 eV ε₁ often grazes zero, so the plasmon can be many eV wide, and another zero could have counted. Its energy hasn't been tested against measurement.", "The remaining notes are on the crystal's structure and ground state.", "r²SCAN puts grey tin, the reference for Sn, about 0.1 eV per atom too far below white tin, the metal (against the real difference in Mehl et al., arXiv:2010.07168). So a metal's formation energy can be about 0.1 eV too high for each Sn atom, as our fit to measured intermetallics also finds, with a wide scatter. That changes its energy above the hull only where elemental Sn is a competing phase."], "values": {"unscreened_plasma_energy_of_free_electrons_eV": 6.94, "least_unscreened_plasma_energy_over_polarisations_eV": 6.67, "polarisation_of_plasmon_and_onset": "none, as they are those of the mean ε", "lowest_plasmon_eV": 13.14, "interband_onset_eV": null, "reflectance_percent": {"450 nm": 79, "550 nm": 82, "633 nm": 82, "650 nm": 82}, "permittivity_at_633_nm": {"ε1": -36, "ε2": 26}, "interband_ε2": {"0.5 eV": 196, "0.75 eV": 128, "1 eV": 82, "1.25 eV": 55, "1.5 eV": 46, "2 eV": 24, "3 eV": 10, "5 eV": 2.2}, "plasmonic_quality_−ε1/ε2_at_633_nm": 1.4, "colour_CIELAB": {"L*": 92, "a*": 0, "b*": 1, "C*": 1}, "sunlight_absorbed_by_an_opaque_piece_percent": 17, "daylight_through_a_10_nm_film_percent": 12, "width_of_hyperbolic_range_eV": 0.0, "absorption_of_a_small_sphere_in_water_um2_per_um3": {"400 to 700 nm": 6.9, "700 to 1350 nm": 1.5}, "mean_interband_ε2_from_800_to_2500_nm": 93}, "structure": {"cell": {"a": 6.241, "b": 18.511, "c": 3.892}, "sites": [["In", "2a", 0, 0, 0], ["Ga", "2c", 0.5, 0, 0.5], ["Ga", "4i", 0, 0.3825, 0], ["Ga", "8q", 0.2061, 0.1069, 0.5], ["Sn", "4j", 0, 0.264, 0.5]], "relaxed_in": "r²SCAN", "starting_structure": "a calculated one from the Alexandria database"}, "ground_state": {"method": "r²SCAN", "program": "dft", "energy_above_hull_meV_per_atom": 162, "magnetic_order": "none"}, "notes_on_the_results": {"notes": ["The free electrons' plasma energy is 6.94 eV (7.0 along a, 6.7 along b and 7.2 along c). With the transitions between bands, the lowest plasmon lies at 13.14 eV, where the mean ε₁ rises through zero and ε₂, with the free electrons' part, is 0.13.", "The mean ε₂ of the transitions between bands is already over 1 at 0.3 eV, the lowest energy that is looked at, so no onset is given. A clear window, in which it stays under 1 just above the plasmon, is looked for only where the plasmon lies under 5 eV.", "At 633 nm, by axis, ε is −48 + 30i along a, −42 + 30i along b and −19 + 18i along c. Depending on the polarisation, it reflects 87% along a, 84% along b and 76% along c, a contrast of 11 points.", "The absorption of a small sphere of it in water has no strong, clear peak between 0.5 and 5 eV, but rises to 63 μm² per μm³ by 5 eV. The sphere's plasmon needs ε₁ near −3.5 and a small ε₂."]}, "run_times": {"this_property": ["r²SCAN single point with independent-particle optics (10 atoms, 288 k-points, 144-point k-mesh for the optics, 134 bands, k·p interpolation between the k-points): 4.6 min on 4 vCPUs (Intel Xeon)."]}}